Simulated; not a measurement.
{"formula": "La2O", "space_group": "P4/mmm", "property": "optical response and colour of a metal", "method": {"name": "r²SCAN", "program": "dft", "known_error": "In our tests on 21 metals, its reflectance near 633 nm missed the measured one by 4 percentage points in the median, but by 19 to 28 in copper, TiN and AuAl₂, and in an earlier test by 38 in VN."}, "notes": ["The spectrum is that of independent particles, without local fields or spin–orbit coupling. The free electrons' damping isn't calculated, but taken as 0.1 eV. The transitions between bands are smeared by 0.1 eV, and their lifetimes, which would smooth peaks and dips, are left out.", "A reflectance is a flat surface's at normal incidence, and the colour is that of its mirror reflection in daylight. They and ε are means over polarisations. The film is free-standing and has that mean ε, and the sunlight is AM1.5G. The sphere is far smaller than the wavelength, and a value for a range is a mean over photon energy.", "r²SCAN misplaces the f levels of La, so the transitions from or to them are unreliable.", "The lowest plasmon is taken as the first energy at which ε₁ rises through zero with an ε₂ under 2, or under 5 if that zero is sharp. The strongest peak of energy loss can lie far higher. Over 8 eV ε₁ often grazes zero, so the plasmon can be many eV wide, and another zero could have counted. Its energy hasn't been tested against measurement."], "values": {"unscreened_plasma_energy_of_free_electrons_eV": 5.3, "least_unscreened_plasma_energy_over_polarisations_eV": 5.23, "polarisation_of_plasmon_and_onset": "none, as they are those of the mean ε", "lowest_plasmon_eV": 12.2, "interband_onset_eV": null, "reflectance_percent": {"450 nm": 64, "550 nm": 71, "633 nm": 72, "650 nm": 73}, "permittivity_at_633_nm": {"ε1": -13, "ε2": 12}, "interband_ε2": {"0.5 eV": 75, "0.75 eV": 37, "1 eV": 29, "1.25 eV": 32, "1.5 eV": 23, "2 eV": 11, "3 eV": 4.8, "5 eV": 2.3}, "plasmonic_quality_−ε1/ε2_at_633_nm": 1.1, "colour_CIELAB": {"L*": 87, "a*": -1, "b*": 5, "C*": 5}, "sunlight_absorbed_by_an_opaque_piece_percent": 28, "daylight_through_a_10_nm_film_percent": 35, "width_of_hyperbolic_range_eV": 0.0, "absorption_of_a_small_sphere_in_water_um2_per_um3": {"400 to 700 nm": 27, "700 to 1350 nm": 3.9}, "mean_interband_ε2_from_800_to_2500_nm": 36}, "structure": {"cell": {"a": 3.674, "c": 5.127}, "sites": [["La", "1a", 0, 0, 0], ["La", "1d", 0.5, 0.5, 0.5], ["O", "1b", 0, 0, 0.5]], "relaxed_in": "r²SCAN", "starting_structure": "a calculated one from the Alexandria database"}, "ground_state": {"method": "r²SCAN", "program": "dft", "energy_above_hull_meV_per_atom": 40, "magnetic_order": "none"}, "notes_on_the_results": {"notes": ["The free electrons' plasma energy is 5.30 eV (5.2 across c and 5.4 along c). The mean ε₁ first rises through zero at 5.40 eV, but with an ε₂ of 2.4 that is too damped to count as a plasmon. With such a loss a zero counts only if its width is under a fifth of its energy, and this one's width is 2.43 eV. The lowest zero that is sharp, or has little loss, is the plasmon at 12.20 eV. By axis, the lowest plasmons are: none under 8 eV (a zero at 5.44 eV is too damped) across c and 5.03 eV along c.", "The mean ε₂ of the transitions between bands is already over 1 at 0.3 eV, the lowest energy that is looked at, so no onset is given. A clear window, in which it stays under 1 just above the plasmon, is looked for only where the plasmon lies under 5 eV.", "At 633 nm, depending on the polarisation, it reflects 73% across c and 70% along c, a contrast of 3 points.", "Between 0.5 and 5 eV, a small sphere of it in water absorbs with its most prominent peak at 4.28 eV, where its cross-section for each volume is 113 μm² per μm³ and ε is −2.0 + 2.9i. The sphere's plasmon needs ε₁ near −3.5 and a small ε₂.", "From 5.04 eV to 5.43 eV, ε₁ is negative for one polarisation and positive for another, and that is the widest of several such stretches. But to count as hyperbolic it has to be larger in size than ε₂ in both, and no such range is 0.05 eV wide. Within that stretch it comes nearest at 5.24 eV, where ε is −0.37 + 2.5i across c and 0.46 + 2.8i along c."]}, "run_times": {"this_property": ["r²SCAN single point with independent-particle optics (3 atoms, 864 k-points, 45 empty bands): 3.9 min on 4 vCPUs (AMD EPYC)."]}}